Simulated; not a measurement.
{"step": "HCl* + O* → OH* + Cl*", "face": "NbSi₂(10-12)", "about": "Part of a network of reactions for the thermal atomic layer deposition of NbSi2 on itself. The slab was cut from the crystal at rev-vdW-DF2's lattice (a = 4.810, c = 6.607 Å), and is 7.6 Å thick, with its lowest 52% of atoms held and Si outermost. In rev-vdW-DF2 it had the lowest surface energy, by only 1 to 3%, of 24 endings of 6 low-index faces that aren't polar, each in its smallest cell, at chemical potentials midway between those of the film's equilibria with its two neighbouring solids. In rev-vdW-DF2's tests of this slab with Cl, CO and an adatom, a finer k-mesh than the energies' moved an energy of adsorption by up to 0.006 eV (0.5%), a wider cell (where the site was the same) by 0.01 eV (1.0%), and more held layers by 0.03 eV (2.5%), where the percentages are of those energies' mean size.", "method": "Plane-wave PAW DFT in our DFT code. rev-vdW-DF2 made the structures and vibrations, from starts that learned potentials proposed, and r²SCAN+rVV10, optB88-vdW and RPBE are single points on those structures. optB88-vdW is close kin to rev-vdW-DF2, so their agreement shows little, and RPBE has no dispersion, so it binds large fragments too weakly. A star marks what is adsorbed. Each fragment is alone in its cell on a clean face, where a film that grows is crowded and rough. Energies are electronic, with no zero-point energy unless they say so. The slab is Nb27Si60, with its lowest 45 atoms held, in a cell of 1.53 nm² by 22.5 Å, with a dipole correction. Its k-mesh is 2×2 shifted for structures and 3×3 shifted for energies, which are extrapolated from a Gaussian smearing of 0.2 eV. Each energy had a search for lower electronic states. rev-vdW-DF2's also tested for a magnet, and the other methods have spin only where it found one. Wavenumbers are with the slab held still, so by the reduced mass the stretch of a bond to one of its atoms is too low, by up to about half where that atom is much the lighter. Reactants and products are each at their lowest found, and apart, from runs that aren't among those timed here. Atoms count as bonded within 1.22 times the sum of their covalent radii plus 0.1 Å, and hollows of different stacking aren't told apart.", "search": "The learned potential PET-MAD began 18 scans and 40 guesses with the bonds half made, and refined the lowest, which it also tried at 24 other places. Another learned potential climbed from 32 copies of the lowest tops. DFT tried 4 of the lowest paths, and a lower one may exist. Moves between sites and conformers are taken to be faster than the step. One calculator jumped between all these structures, which is the likely cause of any warning on its trajectory's energy.", "known_errors": ["Against 15 barriers of small molecules on Ru, Rh, Ir and NiAl, derived from measurements (three are those of functionals that match molecular beams, one of them RPBE), the mean absolute error was 0.41 eV (46% of the mean size) in rev-vdW-DF2, 0.50 (55%) in r²SCAN+rVV10, 0.35 (39%) in optB88-vdW and 0.16 (18%) in RPBE. On average rev-vdW-DF2 put the 7 from the gas 0.56 eV (77%) too low, the 5 splittings on the surface 0.29 eV (31%) too low and the 3 recombinations 0.28 eV (22%) too high. In rev-vdW-DF2, 29 differences between them of over 0.2 eV (0.87 on average) were 58% off, and 86% had the right sign. So rev-vdW-DF2 missed our pass mark (0.2 eV and 25%, with differences under 50% off and 85% right in sign). RPBE met it. Trends between faces are barely tested. No measured case had a halogen, a precursor or a large ligand, or was on Mo or a silicide.", "A random 162 steps were searched again on PET-MAD alone, about three times as hard and from another seed. In rev-vdW-DF2 its top was over 0.1 eV lower (about 14% of a typical barrier) in 24, and that much higher in 11. Only 10 of the lower ones were converged saddles that lead to the products, and those were at most 0.5 eV lower.", "As a test of the program alone, VASP made r²SCAN+rVV10 single points on the same structures for 1099 steps of smaller fragments without spin. Its barriers differed from our DFT code's by a mean 0.004 eV (0.6% of their mean size), and by at most 0.03."], "outcome": "The top is a saddle that was converged on DFT's forces, with a negative curvature along its mode. DFT relaxations from its two sides gave the structures before and after it. Those could stop at 0.05 eV/Å, so either may be a shelf and no true minimum.", "top_above_the_reactants_eV": {"rev-vdW-DF2": 0.09, "r²SCAN+rVV10": 0.14, "optB88-vdW": 0.12, "RPBE": 0.25, "range": "0.16 eV, 107% of their mean size (0.05 eV without RPBE)"}, "reaction_energy_eV": {"rev-vdW-DF2": -1.01, "r²SCAN+rVV10": -1.23, "optB88-vdW": -0.88, "RPBE": -0.88, "range": "0.35 eV, 35% of their mean size (0.35 eV without RPBE)", "signs": "agree"}, "rates": {"about": "By transition-state theory, at kT/h over the highest in free energy of the top and the two sides, with no tunnelling, diffusion or count of equivalent paths. Where two fragments meet, a constant is per site, and is to be multiplied by both coverages. The adsorbate's atoms vibrate harmonically on a rigid slab, with imaginary modes and those under 50 cm⁻¹ raised to that, which understates the entropy of what is loosely bound.", "°C": [200, 300, 400], "forward": {"rev-vdW-DF2_zero_point_change_to_the_top_eV": -0.04, "rev-vdW-DF2_prefactor_over_the_top_at_300_°C_per_s": "4.1e+11", "log10_rate_constant_per_s": {"rev-vdW-DF2": [11.1, 11.1, 11.2], "r²SCAN+rVV10": [10.6, 10.7, 10.8], "optB88-vdW": [10.7, 10.8, 10.9], "RPBE": [9.3, 9.7, 10.0], "range": [1.8, 1.4, 1.2], "range_without_RPBE": [0.5, 0.4, 0.4]}}, "backward": {"rev-vdW-DF2_zero_point_change_to_the_top_eV": -0.16, "rev-vdW-DF2_prefactor_over_the_top_at_300_°C_per_s": "1.1e+13", "log10_rate_constant_per_s": {"rev-vdW-DF2": [2.9, 4.7, 6.0], "r²SCAN+rVV10": [0.2, 2.4, 4.0], "optB88-vdW": [4.1, 5.7, 6.8], "RPBE": [2.6, 4.5, 5.8], "range": [3.9, 3.3, 2.8], "range_without_RPBE": [3.9, 3.3, 2.8]}}}, "in_rev-vdW-DF2": {"apart": {"HCl*": "no bond to the slab", "O*": "O to 2 Nb and 1 Si", "Cl*": "Cl to 1 Nb and 1 Si", "OH*": "O to 1 Nb and 1 Si"}, "along_the_path": {"before": {"eV_against_the_top_on_the_structures_mesh": -0.18, "parting_Cl1–H2_Å": 1.32, "forming_H2–O3_Å": 1.83, "bonded": "O to 2 Nb and 1 Si"}, "top": {"eV_against_the_top_on_the_structures_mesh": 0.0, "parting_Cl1–H2_Å": 1.54, "forming_H2–O3_Å": 1.26, "bonded": "O to 2 Nb and 1 Si"}, "after": {"eV_against_the_top_on_the_structures_mesh": -0.38, "parting_Cl1–H2_Å": 2.64, "forming_H2–O3_Å": 0.99, "bonded": "Cl to 1 Si; O to 2 Nb and 1 Si"}}, "at_the_top": {"bonds_to_the_slab_Å": {"O3–Si(s)": [1.79], "O3–Nb(s)": [2.25, 2.29]}, "own_bonds_Å": {"Cl1–H2": 1.54}, "bader_charge_e": -1.45, "bader_charges_e": {"Cl1": -0.55, "H2": 0.49, "O3": -1.4}, "work_function_eV": {"clean": 4.98, "with_it": 5.24}, "d_band_centre_of_the_bonded_atoms_when_clean_eV": 0.6, "largest_move_of_a_slab_atom_Å": 0.86, "wavenumbers_cm-1": "584i 58 113 178 310 435 599 1019 1115", "structure_Å": "Cl1 0.00 0.00 2.16; H2 0.75 -0.80 1.07; O3 1.09 -1.48 0.07; Nb(s) 0.01 -0.34 -1.60; Nb(s) 2.99 -1.48 -1.14; Si(s) -0.16 -2.73 -0.14"}}, "notes_on_the_results": {"doubts": ["O* moves an atom of the slab by 0.78 Å, so it doesn't simply lie on the face as that was cut.", "The top moves an atom of the slab by 0.86 Å, so it doesn't simply lie on the face as that was cut."]}, "run_times": ["a search for a fragment's poses with the learned potential PET-MAD (89 atoms): 146 s on 16 vCPUs (AMD EPYC).", "a search for a step's saddles with the learned potential PET-MAD (90 atoms): 2,861 s on 16 vCPUs (Intel Xeon).", "rev-vdW-DF2 search for a saddle and its ends in our DFT code, with the learned potential PET-MAD choosing the steps, 2 runs (90 atoms): 649 to 1,227 s each on 16 vCPUs (AMD EPYC, Intel Xeon).", "rev-vdW-DF2 relaxation of a slab in our DFT code (87 atoms): 33 s on 16 vCPUs (AMD EPYC).", "rev-vdW-DF2 single point on a slab in our DFT code, with a search for lower electronic states, 3 runs (87 to 90 atoms): 16 to 397 s each on 16 vCPUs (AMD EPYC, Intel Xeon).", "r²SCAN+rVV10 single point on a slab in our DFT code, with a search for lower electronic states, 2 runs (87 to 90 atoms): 120 to 126 s each on 16 vCPUs (AMD EPYC).", "optB88-vdW single point on a slab in our DFT code, with a search for lower electronic states, 2 runs (87 to 90 atoms): 36 to 41 s each on 16 vCPUs (AMD EPYC).", "RPBE single point on a slab in our DFT code, with a search for lower electronic states, 2 runs (87 to 90 atoms): 31 to 37 s each on 16 vCPUs (AMD EPYC).", "searches for saddles and their ends with a learned potential, and not DFT (90 atoms): 22 s on one shared H100.", "rev-vdW-DF2 force constants of an adsorbate by finite differences in our DFT code (90 atoms): 207 s on 16 vCPUs (AMD EPYC)."]}